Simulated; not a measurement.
{"title": "The residual resistivity of Al5Mo (space group R-3c) with a long-range order of -0.01", "composition, at.%": {"Al": 83.3, "Mo": 16.7}, "the perfect crystal": "Al5Mo (space group R-3c), R-3c (167)", "series": ["The residual resistivity of Al5Mo (space group R-3c) as it loses its order", "The residual resistivity of aluminides with a long-range order of about 0"], "method": "The Kubo–Greenwood formula, summed by our own script on the levels and velocities of plane-wave PAW DFT in VASP 6.6.1, in r²SCAN, PBEsol and LDA, all on structures that PBEsol relaxed at 400 eV on 2×2×2 k-points. Each method has one self-consistent run on each cell, on 8 other inequivalent k-points, at 400 eV, with a Gaussian smearing of 0.1 eV and the PBE PAW datasets Al and Mo. The runs have no spin, and no moments were tried. A periodic cell conducts perfectly by itself, so each one's conductivity, as a mean over directions, was summed with an added scattering rate η of 0.1 to 0.5 eV (a Lorentzian's half width), and fitted to 1/(ρ + aη) + cη. The result is the cells' mean ρ, and the extrapolation is our own. The atoms are at rest, so it leaves out phonons, as well as grain boundaries, surfaces, spin–orbit coupling and localisation beyond the cell.", "structures found by": "Three supercells of different shapes each had 160 Al and 32 Mo sites. In each, 27 random atoms of each element swapped places. The long-range order is 1 less the shares of each element's sites that hold the other, so that 0 is random. Each cell was shaken and relaxed on the learned potential PET-MAD, and PBEsol then relaxed its atoms and its cell. The disorder is frozen in, and wasn't annealed. We didn't calculate whether the crystal would hold so much, or would hold it in this form, so a real film may instead have other defects, clusters or a second phase.", "our tests": "We compared about 680 of our results with about 3 defects for each 100 sites, in PBEsol, with the dilute limit by another method and program, which they needn't match exactly. In hosts with ample carriers, about 530 defects with no spin gave a median of 0.99 times that limit, with four fifths between 0.78 and 1.22 times, and all between 0.3 and 2.5. Another 70 weak scatterers, whose limit is under 5 µΩ·cm, gave 0.8 to 2.3 times, and 34 that were run with spin 0.2 to 1.9. In semimetals and other hosts with few carriers, 46 gave 0.1 to 3.3 times. That leaves out the cases that we call unresolved and ten whose guests lay in another place, and no larger amount was compared. The functionals share these errors, so their spread is no bound on them.", "lab check": "This method narrowly passed its lab check on crystals. r²SCAN (or PBEsol, for three with moments) was off by a factor of 1.32 on average, where our limit for passing is 1.35, against the measured residual resistivities of 21 crystals with 2 to 26% of vacancies or solutes. It gave 0.6 to 1.3 times the measured value, but 3.5 times for one nitride whose perfect crystal is unstable. It put in the right order all ten pairs that differ only in amount, and whose measured values differ by over 20%. None had interstitials or exchanged atoms, and none was of NiAl, TiN, Ru, Mo, Rh or Ir.", "doubts": ["Some of these results are doubtful; see the notes after them."], "results": {"r²SCAN": {"the residual resistivity, in µΩ·cm": 125, "the same from each cell alone, µΩ·cm": [124, 139, 113], "the same from η of 0.2 to 0.6 eV, µΩ·cm": 126, "states at the Fermi level, per eV and atom": 0.45, "the perfect crystal's states there": 0.25, "energy over the perfect crystal, eV per atom": 0.173}, "PBEsol": {"the residual resistivity, in µΩ·cm": 121, "the same from each cell alone, µΩ·cm": [120, 134, 109], "the same from η of 0.2 to 0.6 eV, µΩ·cm": 121, "states at the Fermi level, per eV and atom": 0.48, "the perfect crystal's states there": 0.26, "energy over the perfect crystal, eV per atom": 0.156}, "LDA": {"the residual resistivity, in µΩ·cm": 120, "the same from each cell alone, µΩ·cm": [119, 133, 109], "the same from η of 0.2 to 0.6 eV, µΩ·cm": 121, "states at the Fermi level, per eV and atom": 0.49, "the perfect crystal's states there": 0.26, "energy over the perfect crystal, eV per atom": 0.158}}, "the methods' range, as % of their mean": 4, "each element's rough share of the states at the Fermi level within the atoms' spheres, in r²SCAN, %": {"Al": 26, "Mo": 74}, "the relaxed cells, in PBEsol": {"density, g/cm³": 4.11, "the perfect crystal's density, g/cm³": 4.21, "swelling over the perfect crystal with as many sites, % by volume (unsure by 0.5 points or more)": 2.6, "the largest principal strain of any cell against the perfect crystal, at equal volumes, % (unsure by up to 2 points)": 4.8, "rms move of the atoms from their sites, Å": 0.15, "shortest and typical distance from an atom of the first element to the nearest of the second, Å": {"Mo–Mo": [2.54, 2.9], "Mo–Al": [2.58, 2.67], "Al–Al": [2.6, 2.71]}}, "the first cell": {"vectors, Å": [[-9.667, 5.637, 9.158], [-9.752, -5.56, -9.307], [0.109, -11.106, 9.171]], "atoms, Å": [["Al", -7.13, -12.59, 4.39], ["Al", -6.34, -2.72, 2.27], ["Al", -8.19, 0.18, 6.97], ["Al", -7.34, -1.45, -0.05], ["Al", -8.05, -2.81, 6.9], ["Al", -16.91, -6.81, 4.45], ["Al", -6.37, 0.0, 2.44], ["Al", -7.24, -1.42, 9.2], ["Al", -5.69, -1.37, 6.84], ["Al", -8.96, -1.27, 2.35], ["Al", -16.91, -6.92, 9.03], ["Al", -7.28, -1.25, 4.68], ["Al", -9.61, -8.25, 4.33], ["Al", -8.99, 1.4, 2.34], ["Al", -10.54, 4.17, 6.87], ["Al", -9.54, -8.33, 9.09], ["Al", -10.58, 1.56, 6.74], ["Al", -9.57, -8.24, -4.55], ["Al", -8.77, -6.89, 11.36], ["Al", -9.64, 2.79, 9.02], ["Al", -11.25, -8.28, 11.29], ["Al", -9.71, -8.29, -0.14], ["Al", -9.52, -8.18, 13.68], ["Al", -11.24, -5.34, 11.4], ["Al", -3.18, -8.32, 6.9], ["Al", -12.01, -3.96, 9.14], ["Al", -3.18, -11.19, 6.91], ["Al", -12.16, -4.25, -4.65], ["Al", -11.24, -2.51, 11.46], ["Al", -0.85, -9.76, 6.93], ["Al", -12.22, -4.21, -0.07], ["Al", -2.41, -9.6, 4.54], ["Al", -11.99, -6.89, 13.63], ["Al", -1.59, -2.74, 2.31], ["Al", -12.95, -5.66, -2.41], ["Al", -12.83, -8.39, -2.41], ["Al", -12.03, -6.92, 4.49], ["Al", -11.36, -5.64, -6.93], ["Al", -10.46, -7.01, -2.36], ["Al", -12.01, -6.87, 9.05], ["Al", -14.53, 0.13, 4.67], ["Al", -4.0, -6.82, 2.23], ["Al", -5.58, -4.24, 6.81], ["Al", -4.95, -5.54, -0.07], ["Al", -4.03, -4.07, 2.19], ["Al", -4.72, -5.62, 9.1], ["Al", -3.17, -5.58, 6.88], ["Al", -14.67, -0.06, -0.26], ["Al", -4.94, -5.51, 4.48], ["Al", -4.89, -8.26, 4.49], ["Al", -4.04, 1.38, 2.35], ["Al", -15.43, -1.4, -2.51], ["Al", -4.72, -8.37, 9.09], ["Al", -5.78, 1.47, 6.94], ["Al", -14.43, -2.62, 4.57], ["Al", -13.67, -12.48, 2.16], ["Al", -14.64, -2.88, 0.02], ["Al", -13.03, -2.86, -2.35], ["Al", -6.39, -8.27, 11.39], ["Al", -14.4, -2.65, 9.12], ["Al", -14.55, -2.75, -4.74], ["Al", -7.27, -4.08, 4.53], ["Al", -6.3, -5.39, 11.49], ["Al", -17.76, -8.31, 6.66], ["Al", -7.19, -4.19, 9.08], ["Al", -8.08, -5.52, 15.94], ["Al", -7.14, -4.16, -4.79], ["Al", -16.09, -8.23, 2.15], ["Al", -16.9, -9.68, 8.98], ["Al", -15.34, -9.69, 6.6], ["Al", -8.79, -4.04, 11.4], ["Al", -7.34, -4.16, -0.08], ["Al", -7.1, -6.74, 13.75], ["Al", -8.02, -5.68, -2.44], ["Al", -16.99, -1.6, -0.2], ["Al", -16.1, 0.14, 2.13], ["Al", -7.26, -6.94, -0.06], ["Al", -18.49, -1.34, 2.2], ["Al", -7.13, -6.94, 9.0], ["Al", -10.31, -9.79, -2.4], ["Al", -9.66, 0.06, 9.32], ["Al", -0.74, -6.93, 6.8], ["Al", -9.66, -11.14, 4.46], ["Al", -18.54, -4.08, 2.11], ["Al", -9.73, -11.26, -0.09], ["Al", -17.66, -5.49, 6.73], ["Al", -9.77, 0.0, -0.09], ["Al", -9.65, 0.11, 13.57], ["Al", -9.65, -2.64, 13.71], ["Al", -8.78, -15.26, 2.16], ["Al", -10.48, -12.46, 6.77], ["Al", -9.76, -14.04, -0.2], ["Al", -10.52, -4.21, -2.4], ["Al", -9.72, -2.66, 4.53], ["Al", -8.87, -12.59, 2.16], ["Al", -9.79, -2.81, -0.14], ["Al", -8.13, -2.83, -2.45], ["Al", -11.26, -13.95, 2.19], ["Al", -9.62, -2.65, 9.22], ["Al", -9.71, -2.86, -4.66], ["Al", -2.33, -4.06, 4.5], ["Al", -12.03, -9.76, -0.04], ["Al", -12.9, -11.03, 6.68], ["Al", -12.03, 1.42, 4.43], ["Al", -12.11, -9.7, 8.97], ["Al", -10.45, -9.64, 6.71], ["Al", -13.56, -9.71, 2.21], ["Al", -2.51, -4.04, -0.05], ["Al", -12.03, -9.62, 4.4], ["Al", -12.04, -12.51, 4.5], ["Al", -11.32, -2.7, 2.21], ["Al", -12.98, 0.05, 6.86], ["Al", -12.22, -1.36, -0.13], ["Al", -12.85, -2.66, 6.73], ["Al", -2.44, -6.79, 4.5], ["Al", -12.05, -1.14, 9.17], ["Al", -10.46, -1.26, 6.87], ["Al", -13.75, -1.18, 2.16], ["Al", -12.07, -12.61, 0.0], ["Al", -11.96, -1.26, 4.37], ["Al", -13.68, -6.98, 2.16], ["Al", -15.29, -4.09, 6.88], ["Al", -14.57, -5.61, -0.08], ["Al", -15.17, -6.86, 6.86], ["Al", -4.77, -11.09, 4.45], ["Al", -13.73, -4.02, 2.35], ["Al", -14.41, -5.39, 9.18], ["Al", -12.81, -5.49, 6.75], ["Al", -16.12, -5.37, 2.21], ["Al", -4.9, -0.09, 0.04], ["Al", -14.45, -5.47, 4.52], ["Al", -14.52, -8.34, 4.48], ["Al", -13.66, -9.5, 11.45], ["Al", -5.67, -1.46, -2.34], ["Al", -14.4, -8.15, 9.13], ["Al", -5.65, -4.22, -2.3], ["Al", -4.68, -2.58, 4.54], ["Al", -4.75, -2.84, 9.14], ["Al", -16.91, -3.94, 4.55], ["Al", -6.33, -11.14, 2.18], ["Al", -7.95, -8.24, 6.7], ["Al", -7.32, -9.76, -0.03], ["Al", -8.02, -11.12, 6.76], ["Al", -7.2, 1.45, 4.65], ["Al", -6.37, -8.21, 2.24], ["Al", -7.2, -9.78, 9.22], ["Al", -5.63, -9.74, 6.78], ["Al", -9.0, -9.76, 2.12], ["Al", -7.28, -9.7, 4.38], ["Al", -9.62, -5.61, -4.71], ["Al", -8.85, -6.86, 2.24], ["Al", -10.42, -4.06, 6.75], ["Al", -9.82, -5.56, -0.1], ["Al", -10.39, -6.94, 6.79], ["Al", -9.64, -5.34, 13.69], ["Al", -8.87, -4.08, 2.23], ["Al", -9.6, -5.45, 9.05], ["Al", -11.27, -5.55, 2.27], ["Al", -0.02, -0.09, 0.08], ["Al", -9.64, -5.46, 4.62], ["Mo", -8.13, 2.91, 6.7], ["Mo", -12.08, -4.12, 4.47], ["Mo", -2.4, -9.9, 9.25], ["Mo", -3.98, -9.63, 2.24], ["Mo", -2.4, -1.35, 0.04], ["Mo", -12.18, -6.94, -0.11], ["Mo", -4.01, -1.3, 2.29], ["Mo", -11.97, -6.94, -4.63], ["Mo", -5.51, -7.01, 6.79], ["Mo", -14.33, -11.12, 4.37], ["Mo", -6.5, -5.42, 2.17], ["Mo", -7.3, -3.93, 13.63], ["Mo", -16.09, -2.59, 2.36], ["Mo", -7.99, -8.43, -2.25], ["Mo", -7.32, -6.88, 4.44], ["Mo", -15.31, -1.43, 6.88], ["Mo", -16.83, -1.24, 4.38], ["Mo", -9.59, 0.19, 4.69], ["Mo", -8.66, -1.37, 11.51], ["Mo", -1.65, -5.45, 2.24], ["Mo", -11.27, -11.23, 2.3], ["Mo", -12.87, -8.26, 6.78], ["Mo", -11.21, -8.22, 2.1], ["Mo", -11.38, 0.08, 2.01], ["Mo", -4.84, 0.14, 4.78], ["Mo", -13.45, -6.73, 11.36], ["Mo", -5.01, -2.83, -0.07], ["Mo", -12.98, 2.85, 6.65], ["Mo", -16.13, -8.26, 11.2], ["Mo", -4.7, -13.83, 4.6], ["Mo", -7.26, 1.19, 9.21], ["Mo", -8.05, -5.48, 6.86]]}, "notes_on_the_results": {"doubts": ["A cell changed its shape by 5%, which a film's surroundings might not allow."]}, "run_times": ["relaxations with the learned potential PET-MAD, and not DFT, 4 runs (192 atoms): 23 to 34 s each on 4 vCPUs (Intel Xeon).", "PBEsol relaxation, in VASP, 4 runs (192 atoms): 436 to 1,807 s each on 32 vCPUs (AMD EPYC, Intel Xeon).", "r²SCAN single point with optical matrix elements, in VASP, 6 runs (192 atoms): 635 to 1,494 s each on 32 vCPUs (AMD EPYC, Intel Xeon).", "PBEsol single point with optical matrix elements, in VASP, 6 runs (192 atoms): 429 to 1,083 s each on 32 vCPUs (AMD EPYC, Intel Xeon).", "LDA single point with optical matrix elements, in VASP, 6 runs (192 atoms): 612 to 837 s each on 32 vCPUs (AMD EPYC, Intel Xeon)."]}